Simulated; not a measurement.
{"formula": "LaNiIn", "space_group": "P-62m", "property": "surface energy and work function", "of": {"face": "(1 1 -2 1)", "terminations": ["half a plane of NiIn, with 2 Ni at 1.36 Å beneath it as cut", "half a plane of NiIn, with La at 0.48 Å beneath it as cut"]}, "method": {"name": "r²SCAN on a slab", "program": "dft", "known_error": "In our r²SCAN tests, work functions were 0.2 eV too low on average and up to 0.7 (37 faces of 16 crystals), and five elements' mean surface energies within 21% of measurement; compounds' are untested."}, "notes": ["The slab has no spin, so any moment that Ni would take up at the face is left out.", "The surface stress is rough: in our test on one face of a metal, it went from 0.8 to 1.9 N/m with the mesh and the thickness.", "The cut leaves half of one plane on each side, and a face that ends in a whole plane can have very different values.", "The slab's two sides differ, so its energy and stress are their means, and any pair of numbers is in the order of the terminations.", "The slab is bare and stoichiometric. A learned potential (PET-OMat) chose its cut and starting positions, from which r²SCAN relaxed it, with its middle held. A reconstruction may have been missed, and no other thickness was tried.", "The remaining notes are on the crystal's structure and ground state.", "A real form can lie above another if it is made at high pressure or temperature. DFT can also misrank two forms, as r²SCAN puts rutile above anatase, and hcp Co above bcc."], "caution": "The crystal's structure or ground state is in some doubt; see the notes after the results.", "values": {"mean_surface_energy_J_per_m2": 1.04, "work_function_eV": [3.47, 3.42], "mean_tensile_surface_stress_averaged_over_directions_N_per_m": 0.9, "outer_atoms_move_out_from_slab_middle_A": [{"Ni": -0.43, "In": 0.03}, {"Ni": -0.36, "In": -0.08}]}, "structure": {"cell": {"a": 7.587, "c": 4.035}, "sites": [["La", "3f", 0.4177, 0, 0], ["Ni", "1a", 0, 0, 0], ["Ni", "2d", "1/3", "2/3", 0.5], ["In", "3g", 0.7595, 0, 0.5]], "relaxed_in": "r²SCAN", "starting_structure": "a calculated one from the Materials Project", "slab": {"atoms": 72, "thickness_A": 11.1, "surface_cell": {"a": 8.59, "b": 17.19, "gamma": 80.3}}}, "ground_state": {"method": "r²SCAN", "program": "dft", "energy_above_hull_meV_per_atom": 41, "magnetic_order": "none"}, "notes_on_the_results": {"notes": ["The cut breaks 13.7 La–In (3.29 to 3.42 Å), 10.3 La–Ni (3.04 to 3.17 Å), 9.6 La–La (3.94 to 4.04 Å), 8.2 Ni–In (2.72 to 2.95 Å) and 1.4 In–In (3.16 Å) bonds per nm², for the two new faces together.", "Another cut of this face gives 0.97 J/m², as the mean of its two sides.", "The remaining notes are on the crystal's structure and ground state.", "The crystal lies 41 meV per atom above another structure of this formula, one from OQMD in space group C2/m."]}, "run_times": {"this_property": ["The learned potential PET-OMat, first guess at the structure, which DFT may not use (9 atoms): 10 s on 4 vCPUs (AMD EPYC).", "The learned potential PET-OMat, screening and relaxations of candidate slabs, 3 runs (at most 112 atoms): from 44 s (1 face) to 2.9 min (10 faces) on 16 vCPUs (AMD EPYC), summing to 4.5 min.", "r²SCAN relaxation in a fixed cell, 4 runs (cell with vacuum): from 30 s (27 atoms, 25 k-points, 4 steps) to 8.4 min (72 atoms, 15 k-points, 6 steps) on 16 vCPUs (AMD EPYC), summing to 11 min.", "r²SCAN single point, 5 runs: from 31 s (27 atoms, 64 k-points, cell with vacuum) to 5.7 min (72 atoms, 28 k-points, cell with vacuum) on 16 vCPUs (AMD EPYC), summing to 11 min.", "r²SCAN single point, 3 runs (9 atoms): from 45 s (1,088 k-points) to 2.7 min (1,120 k-points) on 4 vCPUs (AMD EPYC), summing to 6.0 min.", "Together these used 7.4 vCPU-hours.", "These runs were for 4 cuts of its faces together."]}}